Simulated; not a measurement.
{"material": "amorphous SiO₂/largely crystalline HfO₂ with an oxide layer of 50% Al and 50% Po", "family": "dipole layers between amorphous silica and largely crystalline hafnia", "design": {"dopant": "Al", "codopant": "Po", "share": 50}, "added_cations_1e14_per_cm2": {"Al": 3.63, "Po": 3.63}, "method": "Learned potentials made this structure. NEP89 quenched the two films, and PET-MAD relaxed them, and then, with every mass set to 25 u, melted the middle of the stack at 5000 K, held it at 3200 K for 4.5 ps, cooled it to 1400 K in 9 ps and then to 100 K, and relaxed it. r²SCAN at 500 eV (PAW, Γ point, dipole correction) then relaxed it for up to 12 steps, towards 0.12 eV/Å. Atoms tagged 0 stayed where the potentials put them, and those tagged 2 moved as one body. The undoped stacks' and crystalline oxides' values were calculated beforehand in the DFT code, with the same PAW files. A threshold shift is the vacuum step of a blank, which is the same stack with a layer of HfO₂, less this stack's.", "check_against_measurements": "This method missed its check: for six elements, differences between mean shifts were 0.32 V off, where 0.25 was allowed and predicting no change gives 0.44. That supports a large change's direction, and not its size. The other quantities are unchecked. Measured with Al alone, in other stacks: +40 mV for each 10¹⁴/cm² (Suarez-Segovia et al., IEEE Electron Device Letters), and +0.12 V for 0.56 nm of its oxide (Zheng et al., IEEE Transactions on Electron Devices, 2022). No measured shift was compared for Po.", "limits": "There is no silicon channel, gate metal or fixed charge, and the layer was put at the interface by hand. The potentials have no explicit long-range electrostatics. PET-MAD's energies favour large dipoles more than r²SCAN's do, so it probably exaggerates differences between layers. The slab's free faces can set its gap. The melt's height is fixed by an assumed volume for each oxide, which the added thickness mostly repeats.", "note": "This is one small glass. Its step scatters from glass to glass by 0.6 to 1.2 V, depending on the layer, so only the mean of many is a prediction. A state's shares are as the DFT code divides it among the atoms, and another division would give other shares.", "zero_of_the_shifts": "The blank only adds HfO₂ to HfO₂, which should shift nothing, yet its vacuum step lies 0.26 ± 0.05 V from that of the stack with no layer, for an unknown cause. So the zero of these shifts is unsure by about that much, and those from the blank were mostly more negative than the measured ones.", "threshold_shift_of_all_cells_V": {"mean": -0.625, "standard_error": 0.078, "cells": 123, "mean_from_the_stack_with_no_layer": -0.358}, "r2SCAN": {"vacuum_step_hafnia_less_silica_eV": -2.501, "slab_gap_eV": 2.406, "highest_filled_state_shares": {"O": 0.95, "Si": 0.04, "Hf": 0.0, "Po": 0.01, "Al": 0.0}, "lowest_empty_state_shares": {"O": 0.47, "Si": 0.03, "Hf": 0.01, "Po": 0.48, "Al": 0.0}, "threshold_shift_V": 1.753, "largest_force_left_eV_per_angstrom": 0.088, "dopants": {"Al": {"effective_coordination_number": 4.15, "oxygen_bond_angstrom": 1.788, "share_of_its_oxygens_on_Si": 0.29, "share_of_its_oxygens_on_Hf": 0.5}, "Po": {"effective_coordination_number": 3.59, "oxygen_bond_angstrom": 2.069, "share_of_its_oxygens_on_Si": 0.5, "share_of_its_oxygens_on_Hf": 0.36}}, "Si_O_Si_bridges": 42, "oxygens_on_one_Si": 13, "O_O_bonds": 0}, "structure_from_the_learned_potentials": {"cell_angstrom": [10.5, 10.5, 29.0], "elements": "O Si Si O Si Si O O O O O O O O Si Si O Si O O Si O Si O O O O O O O O O Si Si Si Si O Si O O O O O O O O O Si Si Si O O Si O Si Si Si O O Si O Si O O O O O O O O Si O O O O Hf O Hf Hf O O Hf O O Hf O O O O O O O O O Hf O O O O Hf Hf O Hf Hf Hf O O Hf O Hf O O Hf Hf Hf O Hf O Hf Hf O Hf O O O O O O O O O O O O Hf O O Hf O O Hf Hf O O Po Po O O O O O Po O O O O Al O O O Po O O Al Al Al", "tags": "0011110101001001111010101000011110000011100111111000010001011110000010012121122121112112222211121212122112222122222112121111111221211112222112121111111111111111111111", "positions_angstrom": [[3.792, 8.636, 7.719], [7.759, 6.128, 5.986], [9.536, 1.275, 9.523], [7.877, 10.393, 12.549], [10.467, 8.82, 9.023], [2.243, 9.567, 11.046], [2.529, 9.743, 5.79], [4.139, 5.086, 9.943], [0.84, 8.974, 7.593], [9.687, 7.378, 9.067], [9.82, 1.981, 8.122], [0.315, 0.647, 6.102], [0.994, 8.858, 10.316], [5.934, 2.507, 5.696], [5.158, 8.145, 8.46], [6.349, 0.013, 11.872], [8.387, 3.454, 12.002], [3.211, 1.055, 9.109], [6.396, 9.581, 15.084], [5.305, 6.587, 8.078], [1.581, 1.847, 11.346], [7.894, 6.068, 7.597], [4.97, 5.058, 11.359], [7.062, 10.428, 5.65], [5.534, 1.168, 12.61], [6.581, 5.103, 5.538], [7.075, 1.338, 7.848], [5.059, 8.904, 5.413], [7.426, 7.683, 5.577], [5.053, 8.166, 10.039], [3.11, 8.49, 11.886], [6.29, 0.288, 10.274], [7.616, 3.686, 10.523], [0.003, 4.905, 6.125], [1.467, 10.311, 6.875], [2.9, 5.617, 5.919], [6.392, 8.9, 7.718], [5.436, 4.038, 6.003], [6.541, 4.869, 11.231], [4.731, 6.508, 12.095], [8.274, 2.063, 10.086], [0.161, 3.307, 5.972], [8.515, 2.015, 5.799], [6.176, 2.981, 9.88], [10.32, 8.583, 13.599], [1.92, 0.351, 12.054], [2.73, 2.158, 10.22], [0.06, 0.295, 16.11], [6.139, 1.524, 9.164], [7.073, 1.446, 6.229], [10.377, 5.223, 7.724], [4.625, 1.343, 8.427], [3.629, 8.592, 6.083], [8.61, 4.778, 9.675], [6.535, 8.962, 6.079], [9.963, 1.967, 6.502], [4.356, 5.309, 8.343], [4.598, 8.224, 16.748], [9.2, 5.596, 5.404], [5.442, 9.528, 16.366], [3.254, 10.169, 9.949], [4.652, 8.03, 11.586], [9.502, 10.134, 9.243], [1.372, 5.433, 5.451], [4.016, 4.548, 5.332], [2.956, 5.472, 7.545], [5.168, 4.098, 7.619], [2.117, 0.875, 7.949], [1.521, 2.987, 12.468], [3.246, 7.139, 5.511], [9.157, 5.873, 8.577], [4.885, 5.512, 15.541], [4.34, 7.468, 23.668], [4.023, 6.433, 19.595], [0.842, 10.282, 23.623], [6.19, 0.175, 19.538], [4.472, 9.208, 19.906], [0.842, 3.662, 22.133], [4.342, 8.914, 22.146], [7.819, 3.325, 16.272], [6.094, 5.077, 21.651], [2.445, 5.306, 19.241], [0.079, 6.869, 16.016], [7.516, 6.9, 16.446], [4.341, 3.661, 22.135], [4.337, 0.302, 16.186], [9.671, 3.639, 18.19], [6.093, 10.327, 21.661], [0.841, 5.027, 23.608], [7.839, 10.281, 23.622], [7.844, 5.028, 23.608], [2.592, 5.076, 21.652], [7.752, 3.97, 19.994], [9.654, 8.79, 18.036], [2.571, 10.332, 19.588], [7.839, 2.224, 23.664], [8.145, 6.382, 19.288], [7.839, 7.468, 23.667], [2.564, 1.243, 18.089], [6.09, 6.324, 23.238], [7.746, 7.951, 18.079], [4.339, 2.222, 23.666], [0.842, 8.915, 22.148], [0.888, 2.482, 18.439], [7.677, 2.892, 18.184], [2.592, 2.547, 21.851], [9.592, 7.801, 21.856], [7.841, 8.915, 22.147], [9.59, 10.327, 21.666], [6.001, 5.527, 19.584], [6.09, 7.8, 21.855], [2.59, 10.328, 21.664], [9.59, 6.322, 23.238], [9.59, 1.08, 23.247], [2.591, 6.323, 23.238], [0.826, 9.189, 20.068], [9.618, 5.096, 19.591], [0.841, 2.224, 23.663], [9.656, 10.313, 19.503], [6.09, 1.076, 23.245], [2.623, 8.744, 18.333], [1.006, 7.807, 17.538], [6.227, 4.48, 17.888], [2.518, 3.722, 17.992], [0.917, 3.924, 20.021], [3.576, 2.268, 14.271], [5.959, 1.769, 18.097], [9.59, 2.548, 21.852], [4.345, 10.28, 23.62], [9.179, 0.076, 15.257], [4.342, 5.027, 23.608], [4.385, 3.94, 19.921], [0.641, 6.369, 19.059], [0.74, 1.184, 19.89], [6.752, 5.136, 15.879], [9.592, 5.076, 21.651], [6.089, 2.548, 21.852], [7.84, 3.663, 22.134], [2.592, 7.802, 21.856], [5.969, 7.34, 18.767], [4.162, 2.503, 18.51], [2.591, 1.078, 23.246], [7.815, 9.23, 19.974], [0.841, 7.468, 23.667], [8.282, 9.107, 14.114], [8.451, 3.272, 13.99], [8.057, 1.198, 19.373], [6.441, 9.709, 17.706], [2.288, 4.962, 14.607], [6.399, 3.432, 14.185], [0.22, 1.556, 10.587], [2.788, 0.294, 14.809], [1.102, 1.412, 15.391], [5.696, 9.055, 12.286], [2.51, 7.536, 14.81], [10.157, 0.955, 17.549], [2.704, 3.694, 13.512], [4.241, 3.959, 12.449], [4.316, 1.158, 19.933], [8.327, 5.21, 14.43], [0.744, 6.796, 14.139], [2.565, 6.319, 17.334], [1.117, 9.568, 16.217], [5.123, 2.627, 13.355], [4.26, 7.925, 18.546], [3.274, 6.116, 15.674]]}, "structure_after_r2SCAN": {"cell_angstrom": [10.5, 10.5, 29.0], "elements": "O Si Si O Si Si O O O O O O O O Si Si O Si O O Si O Si O O O O O O O O O Si Si Si Si O Si O O O O O O O O O Si Si Si O O Si O Si Si Si O O Si O Si O O O O O O O O Si O O O O Hf O Hf Hf O O Hf O O Hf O O O O O O O O O Hf O O O O Hf Hf O Hf Hf Hf O O Hf O Hf O O Hf Hf Hf O Hf O Hf Hf O Hf O O O O O O O O O O O O Hf O O Hf O O Hf Hf O O Po Po O O O O O Po O O O O Al O O O Po O O Al Al Al", "tags": "0011110101001001111010101000011110000011100111111000010001011110000010012121122121112112222211121212122112222122222112121111111221211112222112121111111111111111111111", "positions_angstrom": [[3.792, 8.636, 7.719], [7.759, 6.128, 5.986], [9.52, 1.264, 9.511], [7.974, 10.312, 12.344], [10.464, 8.821, 9.01], [2.224, 9.594, 11.028], [2.529, 9.743, 5.79], [4.142, 5.127, 9.944], [0.84, 8.974, 7.593], [9.687, 7.377, 9.083], [9.82, 1.981, 8.122], [0.315, 0.647, 6.102], [0.976, 8.881, 10.313], [5.934, 2.507, 5.696], [5.158, 8.145, 8.46], [6.402, 0.04, 11.836], [8.471, 3.472, 11.888], [3.213, 1.061, 9.094], [6.666, 9.842, 14.826], [5.305, 6.587, 8.078], [1.577, 1.887, 11.308], [7.894, 6.068, 7.597], [5.033, 5.137, 11.311], [7.062, 10.428, 5.65], [5.712, 1.252, 12.618], [6.581, 5.103, 5.538], [7.075, 1.338, 7.848], [5.059, 8.904, 5.413], [7.426, 7.683, 5.577], [5.068, 8.198, 10.038], [3.078, 8.495, 11.86], [6.246, 0.294, 10.247], [7.629, 3.692, 10.465], [0.003, 4.905, 6.125], [1.467, 10.311, 6.875], [2.9, 5.617, 5.919], [6.392, 8.9, 7.718], [5.436, 4.038, 6.003], [6.598, 4.924, 11.179], [4.78, 6.57, 12.075], [8.229, 2.022, 10.052], [0.161, 3.307, 5.972], [8.515, 2.015, 5.799], [6.169, 3.002, 9.873], [10.533, 8.715, 13.368], [1.94, 0.397, 12.04], [2.722, 2.177, 10.185], [0.284, 0.493, 15.834], [6.141, 1.536, 9.153], [7.073, 1.446, 6.229], [10.377, 5.223, 7.724], [4.625, 1.343, 8.427], [3.629, 8.592, 6.083], [8.634, 4.761, 9.643], [6.535, 8.962, 6.079], [9.963, 1.967, 6.502], [4.356, 5.309, 8.343], [4.9, 8.45, 16.488], [9.2, 5.596, 5.404], [5.706, 9.769, 16.098], [3.248, 10.184, 9.946], [4.646, 8.093, 11.575], [9.496, 10.13, 9.234], [1.372, 5.433, 5.451], [4.016, 4.548, 5.332], [2.956, 5.472, 7.545], [5.168, 4.098, 7.619], [2.117, 0.875, 7.949], [1.576, 3.048, 12.416], [3.246, 7.139, 5.511], [9.157, 5.873, 8.577], [5.124, 5.782, 15.264], [4.646, 7.766, 23.351], [4.326, 6.699, 19.278], [1.148, 10.58, 23.306], [6.493, 0.468, 19.232], [4.772, 9.492, 19.605], [1.148, 3.96, 21.816], [4.648, 9.212, 21.829], [8.168, 3.704, 16.045], [6.4, 5.375, 21.335], [2.757, 5.553, 18.944], [0.288, 7.063, 15.78], [7.756, 7.271, 16.079], [4.647, 3.96, 21.819], [4.578, 0.496, 15.92], [9.975, 3.892, 17.916], [6.4, 10.625, 21.345], [1.147, 5.326, 23.292], [8.146, 10.58, 23.306], [8.15, 5.327, 23.292], [2.898, 5.374, 21.336], [8.042, 4.268, 19.69], [9.944, 9.056, 17.73], [2.865, 10.601, 19.266], [8.145, 2.522, 23.347], [8.477, 6.632, 18.889], [8.145, 7.767, 23.35], [2.855, 1.493, 17.759], [6.397, 6.622, 22.922], [8.042, 8.236, 17.778], [4.646, 2.52, 23.35], [1.148, 9.214, 21.832], [1.184, 2.742, 18.12], [7.967, 3.185, 17.92], [2.898, 2.845, 21.534], [9.898, 8.099, 21.54], [8.148, 9.213, 21.83], [9.896, 10.626, 21.35], [6.291, 5.806, 19.281], [6.397, 8.099, 21.539], [2.897, 10.626, 21.347], [9.897, 6.621, 22.922], [9.896, 1.378, 22.931], [2.897, 6.622, 22.922], [1.118, 9.466, 19.745], [9.941, 5.373, 19.282], [1.148, 2.522, 23.346], [9.953, 10.589, 19.19], [6.397, 1.375, 22.928], [2.926, 8.988, 18.044], [1.303, 8.039, 17.251], [6.487, 4.771, 17.586], [2.817, 3.976, 17.676], [1.233, 4.19, 19.706], [3.727, 2.386, 14.156], [6.266, 2.055, 17.784], [9.897, 2.847, 21.536], [4.652, 10.578, 23.303], [9.399, 0.207, 15.02], [4.649, 5.326, 23.292], [4.677, 4.216, 19.603], [0.952, 6.647, 18.806], [1.046, 1.46, 19.573], [6.992, 5.466, 15.606], [9.898, 5.374, 21.334], [6.396, 2.846, 21.535], [8.146, 3.961, 21.817], [2.898, 8.1, 21.539], [6.291, 7.635, 18.529], [4.461, 2.766, 18.186], [2.897, 1.377, 22.929], [8.122, 9.511, 19.656], [1.148, 7.766, 23.35], [8.488, 9.179, 13.96], [8.612, 3.478, 13.848], [8.351, 1.485, 19.088], [6.719, 9.987, 17.42], [2.485, 5.094, 14.43], [6.575, 3.558, 14.109], [0.198, 1.569, 10.59], [2.997, 0.433, 14.599], [1.321, 1.573, 15.084], [5.623, 9.158, 12.3], [2.688, 7.723, 14.602], [10.416, 1.207, 17.257], [2.818, 3.768, 13.385], [4.35, 4.017, 12.373], [4.611, 1.437, 19.606], [8.487, 5.457, 14.089], [0.944, 6.978, 13.903], [2.818, 6.534, 17.057], [1.373, 9.782, 15.955], [5.296, 2.749, 13.275], [4.577, 8.202, 18.27], [3.479, 6.284, 15.394]]}, "run_times": ["melt and quench of 2 cells with the learned potential PET-MAD, 64 runs (166 atoms): 2,505 to 5,119 s each on 4 vCPUs (AMD EPYC, Intel Xeon).", "r²SCAN relaxation, 127 runs (166 atoms): 404 to 3,787 s each on 16 vCPUs (AMD EPYC, Intel Xeon).", "HSE06 single point, 4 runs (166 atoms): 652 to 1,815 s each on 16 vCPUs (AMD EPYC, Intel Xeon)."]}